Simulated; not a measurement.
{"material": "Sb(0001) on MgSiN₂(010) (β-NaFeO₂ structure)", "family": "metal films on covalent crystals", "design": {"metal": "Sb(0001)", "substrate": "MgSiN2(010)"}, "interface": "Sb(0001) on MgSiN₂(010) (β-NaFeO₂ structure)", "metal_structure": "α-arsenic", "model": "A clean film on a clean face, at 0 K. It is strained to a common cell with at least six of its atoms to a layer, and never to a smaller one or a multiple of that, even where the two lattices match, so it usually meets the face at many different sites. The work of adhesion is the work to part them, or twice the metal's surface energy if that is less. The contact angle follows from it by the Young–Dupré equation.", "method": "r²SCAN+rVV10 with PAW at 450 eV, in the DFT code. The learned potential PET-MAD searched for the face's reconstruction and the film's placing, and DFT relaxed the lowest that it found, with the ceramic's lower half held and the film's outer layers rigid. There is no dipole correction. Each material's crystal and surface energy, and an insulator's band edges, were calculated once beforehand, and aren't among this design's timed runs.", "check_against_measurements": {"summary": "This method failed its check. The work of adhesion was compared with published wetting, mostly read at second hand. Nearly all is of liquid drops, whose works were divided by 0.78, the median ratio of the liquids' measured tensions to the calculated surface energies. On 27 pairs, changes were 0.65 J/m² off, where 0.45 was allowed and predicting none gives 0.61, and the values were 0.7 J/m² too high on average, perhaps because the measured faces were oxidised. Changes of metal on one crystal were 0.44 off, against 0.70, and changes of crystal 0.92, against 0.36. The angle was not scored, and the height and the barrier are unchecked. Only six of the listed crystals were compared, and no film of Sb, Bi or a compound.", "properties": {}}, "work_of_adhesion_J_per_m2": 0.45, "work_to_part_J_per_m2": 0.45, "work_to_part_before_sides_relax_J_per_m2": 0.5, "work_to_part_by_PET_MAD_J_per_m2": 0.22, "given_back_as_sides_relax_J_per_m2": {"film": 0.03, "ceramic": 0.02}, "contact_angle_degrees": 60, "metal_surface_energy_J_per_m2": 0.3, "ceramic_surface_energy_mean_of_both_faces_J_per_m2": 2.35, "first_layer_above_highest_ceramic_atom_angstrom": 2.55, "first_layer_to_nearest_ceramic_atom": {"Sb–N": {"least_angstrom": 3.13, "mean_angstrom": 3.35, "film_atoms": 8, "film_atoms_near_the_least": 6, "near_means_within_angstrom": 0.35}, "Sb–Si": {"least_angstrom": 3.06, "mean_angstrom": 3.69, "film_atoms": 8, "film_atoms_near_the_least": 3, "near_means_within_angstrom": 0.35}, "Sb–Mg": {"least_angstrom": 2.95, "mean_angstrom": 3.44, "film_atoms": 8, "film_atoms_near_the_least": 5, "near_means_within_angstrom": 0.35}}, "in_the_top_angstrom_of_a_cell_of_the_bare_face": "2 N, 1 Mg and 1 Si", "area_angstrom2": 131.0, "film_principal_strains": [0.0589, -0.0465], "angle_as_laid_between_film_shortest_in_plane_bond_and_face_shortest_repeat_degrees": 8.6, "k_mesh": [2, 2, 1], "electron_barrier_with_HSE06_edges_eV": 3.56, "ceramic_HSE06_gap_on_its_mesh_eV": 5.58, "barrier_range_over_the_middle_atoms_eV": 0.23, "barrier_definition": "The bulk's HSE06 conduction edge, lined up on the electrostatic potential at the slab's middle atoms, less the slab's r²SCAN+rVV10 Fermi level. The range is the span of those atoms' line-ups. That span is between single sites of a thin, relaxed slab, and isn't the mean's error. In 173 test designs the innermost atoms alone moved the mean by at most about 0.25 eV.", "bulk_HSE06_and_r2SCAN_edges_seconds_on_16_CPUs": 57, "crystals": ["MgSiN₂ is indexed in Pna21, with a = 5.263 Å, b = 6.444 Å, c = 4.979 Å, as DFT relaxed it. It started from the Materials Project's entry mp-3677, which PET-MAD relaxed first.", "Sb is indexed in R-3m, with a = 4.328 Å, c = 11.344 Å, as DFT relaxed it. It started from the Crystallography Open Database's entry 9009655, which PET-MAD relaxed first."], "structure_relaxed_by_PET_MAD": {"cell_angstrom": [[-9.957, 5.263, 0.0], [-4.979, -10.526, 0.0], [0.0, 0.0, 34.588]], "elements": ["N", "N", "N", "N", "N", "Si", "Si", "Si", "Si", "Si", "Mg", "Mg", "Mg", "Mg", "Mg", "N", "N", "N", "N", "N", "N", "N", "N", "N", "N", "Mg", "Mg", "Mg", "Mg", "Mg", "Si", "Si", "Si", "Si", "Si", "N", "N", "N", "N", "N", "N", "N", "N", "N", "N", "Si", "Si", "Si", "Si", "Si", "Mg", "Mg", "Mg", "Mg", "Mg", "N", "N", "N", "N", "N", "N", "N", "N", "N", "N", "Mg", "Mg", "Mg", "Mg", "Mg", "Si", "Si", "Si", "Si", "Si", "N", "N", "N", "N", "N", "N", "N", "N", "N", "N", "Si", "Si", "Si", "Si", "Si", "Mg", "Mg", "Mg", "Mg", "Mg", "N", "N", "N", "N", "N", "N", "N", "N", "N", "N", "Mg", "Mg", "Mg", "Mg", "Mg", "Si", "Si", "Si", "Si", "Si", "N", "N", "N", "N", "N", "N", "N", "N", "N", "N", "Si", "Si", "Si", "Si", "Si", "Mg", "Mg", "Mg", "Mg", "Mg", "N", "N", "N", "N", "N", "N", "N", "N", "N", "N", "Mg", "Mg", "Mg", "Mg", "Mg", "Si", "Si", "Si", "Si", "Si", "N", "N", "N", "N", "N", "Sb", "Sb", "Sb", "Sb", "Sb", "Sb", "Sb", "Sb", "Sb", "Sb", "Sb", "Sb", "Sb", "Sb", "Sb", "Sb", "Sb", "Sb", "Sb", "Sb", "Sb", "Sb", "Sb", "Sb", "Sb", "Sb", "Sb", "Sb", "Sb", "Sb", "Sb", "Sb", "Sb", "Sb", "Sb", "Sb", "Sb", "Sb", "Sb", "Sb", "Sb", "Sb", "Sb", "Sb", "Sb", "Sb", "Sb", "Sb"], "positions_angstrom": [[-7.94, -2.109, 5.5], [-7.94, 3.154, 5.5], [-2.961, -2.109, 5.5], [-7.94, -7.372, 5.5], [-12.918, -2.109, 5.5], [-7.386, -0.652, 5.992], [-12.365, -5.915, 5.992], [-2.408, -0.652, 5.992], [-7.386, -5.915, 5.992], [-12.365, -0.652, 5.992], [-4.986, -2.18, 5.652], [-9.965, -7.443, 5.652], [-9.965, 3.083, 5.652], [-4.986, -7.443, 5.652], [-9.965, -2.18, 5.652], [-5.761, -0.283, 5.897], [-10.74, -5.546, 5.897], [-0.783, -0.283, 5.897], [-5.761, -5.546, 5.897], [-10.74, -0.283, 5.897], [-8.246, -4.991, 7.119], [-8.246, 0.272, 7.119], [-3.268, -4.991, 7.119], [-3.268, 0.272, 7.119], [-13.225, -4.991, 7.119], [-7.518, -3.117, 7.232], [-7.518, 2.146, 7.232], [-2.54, -3.117, 7.232], [-7.518, -8.38, 7.232], [-12.497, -3.117, 7.232], [-9.979, -4.889, 7.292], [-9.979, 0.374, 7.292], [-5.001, -4.889, 7.292], [-5.001, 0.374, 7.292], [-5.001, -10.152, 7.292], [-5.424, -3.205, 7.475], [-5.424, 2.058, 7.475], [-10.403, 2.058, 7.475], [-5.424, -8.468, 7.475], [-10.403, -3.205, 7.475], [-5.425, -0.574, 8.716], [-10.403, -5.837, 8.716], [-0.446, -0.574, 8.716], [-5.425, -5.837, 8.716], [-10.403, -0.574, 8.716], [-9.954, -2.267, 8.892], [-9.954, 2.996, 8.892], [-4.976, -2.267, 8.892], [-9.954, -7.53, 8.892], [-4.976, -7.53, 8.892], [-7.534, -0.454, 8.953], [-12.513, -5.718, 8.953], [-2.556, -0.454, 8.953], [-7.534, -5.718, 8.953], [-12.513, -0.454, 8.953], [-8.224, -2.388, 9.087], [-8.224, 2.875, 9.087], [-3.245, -2.388, 9.087], [-8.224, -7.651, 9.087], [-13.203, -2.388, 9.087], [-5.738, -2.889, 10.322], [-5.738, 2.374, 10.322], [-10.716, 2.374, 10.322], [-5.738, -8.152, 10.322], [-10.716, -2.889, 10.322], [-5.038, -4.818, 10.502], [-5.038, 0.445, 10.502], [-10.017, 0.445, 10.502], [-5.038, -10.082, 10.502], [-10.017, -4.818, 10.502], [-7.467, -3.002, 10.52], [-7.467, 2.261, 10.52], [-2.489, -3.002, 10.52], [-7.467, -8.265, 10.52], [-12.446, -3.002, 10.52], [-7.914, -4.69, 10.713], [-7.914, 0.573, 10.713], [-2.935, -4.69, 10.713], [-2.935, 0.573, 10.713], [-12.893, -4.69, 10.713], [-7.913, -2.056, 11.928], [-7.915, 3.212, 11.923], [-2.937, -2.053, 11.924], [-7.913, -7.316, 11.924], [-12.89, -2.056, 11.928], [-7.468, -0.37, 12.135], [-12.447, -5.628, 12.136], [-2.49, -0.367, 12.136], [-7.468, -5.63, 12.136], [-12.445, -0.37, 12.134], [-5.048, -2.187, 12.145], [-10.019, -7.446, 12.141], [-10.022, 3.079, 12.142], [-5.039, -7.448, 12.142], [-10.024, -2.189, 12.147], [-5.741, -0.253, 12.331], [-10.719, -5.513, 12.329], [-0.763, -0.25, 12.33], [-5.74, -5.516, 12.331], [-10.719, -0.254, 12.333], [-8.23, -5.016, 13.564], [-8.228, 0.242, 13.565], [-3.25, -5.021, 13.562], [-3.25, 0.245, 13.566], [-13.208, -5.015, 13.564], [-7.547, -3.077, 13.714], [-7.536, 2.186, 13.69], [-2.566, -3.077, 13.693], [-7.532, -8.341, 13.699], [-12.518, -3.078, 13.716], [-9.96, -4.895, 13.765], [-9.956, 0.362, 13.768], [-4.98, -4.899, 13.765], [-4.98, 0.364, 13.766], [-4.979, -10.156, 13.763], [-5.427, -3.205, 13.939], [-5.421, 2.062, 13.93], [-10.405, 2.059, 13.934], [-5.415, -8.458, 13.934], [-10.401, -3.2, 13.942], [-5.425, -0.572, 15.186], [-10.408, -5.833, 15.176], [-0.45, -0.563, 15.178], [-5.418, -5.836, 15.185], [-10.392, -0.578, 15.19], [-9.985, -2.27, 15.383], [-9.979, 3.02, 15.351], [-5.016, -2.258, 15.368], [-9.976, -7.514, 15.353], [-4.995, -7.524, 15.37], [-7.525, -0.489, 15.422], [-12.507, -5.713, 15.43], [-2.554, -0.466, 15.433], [-7.52, -5.73, 15.419], [-12.486, -0.495, 15.405], [-8.256, -2.368, 15.568], [-8.248, 2.929, 15.521], [-3.281, -2.35, 15.539], [-8.244, -7.608, 15.532], [-13.224, -2.365, 15.568], [-5.783, -2.929, 16.755], [-5.76, 2.367, 16.746], [-10.741, 2.369, 16.745], [-5.76, -8.186, 16.753], [-10.745, -2.943, 16.77], [-4.966, -4.806, 17.007], [-5.02, 0.444, 17.062], [-9.962, 0.462, 17.036], [-5.025, -10.112, 17.064], [-10.013, -4.872, 17.057], [-7.426, -3.272, 16.738], [-7.382, 2.0, 16.63], [-2.4, -3.279, 16.635], [-7.398, -8.514, 16.685], [-12.398, -3.241, 16.771], [-7.961, -4.767, 17.167], [-7.92, 0.544, 17.13], [-2.926, -4.746, 17.127], [-2.976, 0.55, 17.157], [-12.936, -4.742, 17.186], [-20.287, -4.894, 19.999], [-15.89, -5.545, 19.849], [-21.355, -0.888, 19.704], [-23.28, -8.091, 19.797], [-19.036, -8.865, 19.934], [-24.666, -4.301, 19.98], [-22.116, -12.129, 19.796], [-17.793, -12.77, 19.75], [-18.322, -6.438, 21.372], [-23.856, -1.8, 21.234], [-19.538, -2.43, 21.342], [-21.502, -9.725, 21.352], [-17.148, -10.438, 21.395], [-22.703, -5.78, 21.436], [-20.187, -13.669, 21.298], [-25.79, -9.022, 21.22], [-21.806, -3.347, 23.796], [-17.449, -4.005, 23.796], [-13.093, -4.663, 23.796], [-24.917, -6.637, 23.796], [-20.561, -7.295, 23.796], [-16.204, -7.953, 23.796], [-23.672, -10.584, 23.796], [-19.316, -11.242, 23.796], [-19.938, -4.882, 25.307], [-15.582, -5.54, 25.307], [-21.183, -0.935, 25.307], [-23.05, -8.172, 25.307], [-18.694, -8.83, 25.307], [-24.295, -4.225, 25.307], [-21.806, -12.119, 25.307], [-17.449, -12.777, 25.307], [-18.072, -6.418, 27.578], [-23.672, -1.812, 27.578], [-19.316, -2.47, 27.578], [-21.183, -9.707, 27.578], [-16.827, -10.365, 27.578], [-22.428, -5.76, 27.578], [-19.938, -13.654, 27.578], [-25.54, -9.049, 27.578], [-21.806, -3.347, 29.088], [-17.449, -4.005, 29.088], [-13.093, -4.663, 29.088], [-24.917, -6.637, 29.088], [-20.561, -7.295, 29.088], [-16.204, -7.953, 29.088], [-23.672, -10.584, 29.088], [-19.316, -11.242, 29.088]]}, "structure_relaxed_by_DFT": {"cell_angstrom": [[-9.957, 5.263, 0.0], [-4.979, -10.526, 0.0], [0.0, 0.0, 34.588]], "elements": ["N", "N", "N", "N", "N", "Si", "Si", "Si", "Si", "Si", "Mg", "Mg", "Mg", "Mg", "Mg", "N", "N", "N", "N", "N", "N", "N", "N", "N", "N", "Mg", "Mg", "Mg", "Mg", "Mg", "Si", "Si", "Si", "Si", "Si", "N", "N", "N", "N", "N", "N", "N", "N", "N", "N", "Si", "Si", "Si", "Si", "Si", "Mg", "Mg", "Mg", "Mg", "Mg", "N", "N", "N", "N", "N", "N", "N", "N", "N", "N", "Mg", "Mg", "Mg", "Mg", "Mg", "Si", "Si", "Si", "Si", "Si", "N", "N", "N", "N", "N", "N", "N", "N", "N", "N", "Si", "Si", "Si", "Si", "Si", "Mg", "Mg", "Mg", "Mg", "Mg", "N", "N", "N", "N", "N", "N", "N", "N", "N", "N", "Mg", "Mg", "Mg", "Mg", "Mg", "Si", "Si", "Si", "Si", "Si", "N", "N", "N", "N", "N", "N", "N", "N", "N", "N", "Si", "Si", "Si", "Si", "Si", "Mg", "Mg", "Mg", "Mg", "Mg", "N", "N", "N", "N", "N", "N", "N", "N", "N", "N", "Mg", "Mg", "Mg", "Mg", "Mg", "Si", "Si", "Si", "Si", "Si", "N", "N", "N", "N", "N", "Sb", "Sb", "Sb", "Sb", "Sb", "Sb", "Sb", "Sb", "Sb", "Sb", "Sb", "Sb", "Sb", "Sb", "Sb", "Sb", "Sb", "Sb", "Sb", "Sb", "Sb", "Sb", "Sb", "Sb", "Sb", "Sb", "Sb", "Sb", "Sb", "Sb", "Sb", "Sb", "Sb", "Sb", "Sb", "Sb", "Sb", "Sb", "Sb", "Sb", "Sb", "Sb", "Sb", "Sb", "Sb", "Sb", "Sb", "Sb"], "positions_angstrom": [[-7.94, -2.109, 5.5], [-7.94, 3.154, 5.5], [-2.961, -2.109, 5.5], [-7.94, -7.372, 5.5], [-12.918, -2.109, 5.5], [-7.386, -0.652, 5.992], [-12.365, -5.915, 5.992], [-2.408, -0.652, 5.992], [-7.386, -5.915, 5.992], [-12.365, -0.652, 5.992], [-4.986, -2.18, 5.652], [-9.965, -7.443, 5.652], [-9.965, 3.083, 5.652], [-4.986, -7.443, 5.652], [-9.965, -2.18, 5.652], [-5.761, -0.283, 5.897], [-10.74, -5.546, 5.897], [-0.783, -0.283, 5.897], [-5.761, -5.546, 5.897], [-10.74, -0.283, 5.897], [-8.246, -4.991, 7.119], [-8.246, 0.272, 7.119], [-3.268, -4.991, 7.119], [-3.268, 0.272, 7.119], [-13.225, -4.991, 7.119], [-7.518, -3.117, 7.232], [-7.518, 2.146, 7.232], [-2.54, -3.117, 7.232], [-7.518, -8.38, 7.232], [-12.497, -3.117, 7.232], [-9.979, -4.889, 7.292], [-9.979, 0.374, 7.292], [-5.001, -4.889, 7.292], [-5.001, 0.374, 7.292], [-5.001, -10.152, 7.292], [-5.424, -3.205, 7.475], [-5.424, 2.058, 7.475], [-10.403, 2.058, 7.475], [-5.424, -8.468, 7.475], [-10.403, -3.205, 7.475], [-5.425, -0.574, 8.716], [-10.403, -5.837, 8.716], [-0.446, -0.574, 8.716], [-5.425, -5.837, 8.716], [-10.403, -0.574, 8.716], [-9.954, -2.267, 8.892], [-9.954, 2.996, 8.892], [-4.976, -2.267, 8.892], [-9.954, -7.53, 8.892], [-4.976, -7.53, 8.892], [-7.534, -0.454, 8.953], [-12.513, -5.718, 8.953], [-2.556, -0.454, 8.953], [-7.534, -5.718, 8.953], [-12.513, -0.454, 8.953], [-8.224, -2.388, 9.087], [-8.224, 2.875, 9.087], [-3.245, -2.388, 9.087], [-8.224, -7.651, 9.087], [-13.203, -2.388, 9.087], [-5.738, -2.889, 10.322], [-5.738, 2.374, 10.322], [-10.716, 2.374, 10.322], [-5.738, -8.152, 10.322], [-10.716, -2.889, 10.322], [-5.038, -4.818, 10.502], [-5.038, 0.445, 10.502], [-10.017, 0.445, 10.502], [-5.038, -10.082, 10.502], [-10.017, -4.818, 10.502], [-7.467, -3.002, 10.52], [-7.467, 2.261, 10.52], [-2.489, -3.002, 10.52], [-7.467, -8.265, 10.52], [-12.446, -3.002, 10.52], [-7.914, -4.69, 10.713], [-7.914, 0.573, 10.713], [-2.935, -4.69, 10.713], [-2.935, 0.573, 10.713], [-12.893, -4.69, 10.713], [-7.915, -2.057, 11.93], [-7.917, 3.21, 11.926], [-2.939, -2.054, 11.927], [-7.915, -7.318, 11.928], [-12.891, -2.057, 11.931], [-7.466, -0.368, 12.135], [-12.446, -5.629, 12.135], [-2.489, -0.367, 12.136], [-7.466, -5.63, 12.134], [-12.444, -0.369, 12.134], [-5.044, -2.185, 12.138], [-10.017, -7.446, 12.135], [-10.02, 3.079, 12.136], [-5.037, -7.448, 12.136], [-10.02, -2.186, 12.139], [-5.736, -0.254, 12.328], [-10.715, -5.516, 12.326], [-0.758, -0.254, 12.328], [-5.736, -5.518, 12.325], [-10.714, -0.255, 12.328], [-8.223, -5.014, 13.564], [-8.222, 0.247, 13.567], [-3.243, -5.016, 13.564], [-3.244, 0.247, 13.569], [-13.202, -5.015, 13.567], [-7.539, -3.08, 13.71], [-7.534, 2.187, 13.691], [-2.56, -3.077, 13.694], [-7.53, -8.343, 13.699], [-12.511, -3.083, 13.711], [-9.955, -4.893, 13.757], [-9.954, 0.365, 13.761], [-4.975, -4.896, 13.754], [-4.976, 0.367, 13.76], [-4.977, -10.156, 13.759], [-5.424, -3.203, 13.932], [-5.421, 2.063, 13.926], [-10.404, 2.061, 13.93], [-5.417, -8.462, 13.928], [-10.399, -3.199, 13.935], [-5.428, -0.572, 15.177], [-10.407, -5.829, 15.17], [-0.451, -0.563, 15.177], [-5.422, -5.839, 15.167], [-10.398, -0.577, 15.178], [-9.983, -2.266, 15.37], [-9.981, 3.018, 15.349], [-5.012, -2.256, 15.359], [-9.973, -7.512, 15.346], [-4.993, -7.525, 15.357], [-7.52, -0.494, 15.416], [-12.501, -5.718, 15.428], [-2.548, -0.467, 15.433], [-7.514, -5.737, 15.409], [-12.486, -0.5, 15.402], [-8.252, -2.374, 15.561], [-8.247, 2.925, 15.524], [-3.277, -2.352, 15.537], [-8.24, -7.612, 15.529], [-13.219, -2.374, 15.556], [-5.774, -2.931, 16.749], [-5.755, 2.36, 16.736], [-10.743, 2.35, 16.738], [-5.753, -8.178, 16.749], [-10.737, -2.933, 16.764], [-4.993, -4.825, 16.97], [-5.011, 0.445, 17.031], [-9.962, 0.445, 17.011], [-5.011, -10.093, 17.038], [-9.989, -4.85, 17.013], [-7.414, -3.258, 16.742], [-7.377, 1.995, 16.633], [-2.406, -3.281, 16.645], [-7.393, -8.505, 16.695], [-12.387, -3.23, 16.771], [-7.943, -4.767, 17.166], [-7.921, 0.534, 17.129], [-2.952, -4.752, 17.128], [-2.971, 0.551, 17.165], [-12.927, -4.736, 17.196], [-20.293, -4.902, 19.962], [-15.951, -5.593, 19.773], [-21.47, -0.934, 19.573], [-23.292, -8.042, 19.666], [-18.982, -8.784, 19.844], [-24.644, -4.289, 19.945], [-22.203, -12.152, 19.62], [-17.833, -12.739, 19.619], [-18.366, -6.43, 21.403], [-23.939, -1.806, 21.227], [-19.609, -2.412, 21.26], [-21.536, -9.76, 21.163], [-17.175, -10.446, 21.314], [-22.716, -5.803, 21.416], [-20.266, -13.669, 21.155], [-25.846, -9.046, 21.048], [-21.795, -3.329, 23.601], [-17.439, -3.987, 23.601], [-13.083, -4.645, 23.601], [-24.907, -6.618, 23.601], [-20.551, -7.276, 23.601], [-16.194, -7.934, 23.601], [-23.662, -10.566, 23.601], [-19.306, -11.224, 23.601], [-19.928, -4.864, 25.111], [-15.572, -5.522, 25.111], [-21.173, -0.917, 25.111], [-23.04, -8.154, 25.111], [-18.684, -8.812, 25.111], [-24.285, -4.206, 25.111], [-21.795, -12.101, 25.111], [-17.439, -12.759, 25.111], [-18.061, -6.399, 27.382], [-23.662, -1.794, 27.382], [-19.306, -2.452, 27.382], [-21.173, -9.689, 27.382], [-16.817, -10.347, 27.382], [-22.418, -5.741, 27.382], [-19.928, -13.636, 27.382], [-25.529, -9.031, 27.382], [-21.795, -3.329, 28.892], [-17.439, -3.987, 28.892], [-13.083, -4.645, 28.892], [-24.907, -6.618, 28.892], [-20.551, -7.276, 28.892], [-16.194, -7.934, 28.892], [-23.662, -10.566, 28.892], [-19.306, -11.224, 28.892]]}, "run_times": ["search of a film's placings with PET-MAD (208 atoms): 119 s on 16 vCPUs (Intel Xeon).", "r²SCAN+rVV10 relaxation of a slab, 5 runs (48 to 208 atoms): 87 to 686 s each on 16 vCPUs (Intel Xeon).", "r²SCAN+rVV10 levels of a slab (208 atoms): 158 s on 16 vCPUs (Intel Xeon)."]}